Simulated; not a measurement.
{"material": "amorphous SiO₂/largely crystalline HfO₂ with an oxide layer of 75% Ca and 25% Nb", "family": "dipole layers between amorphous silica and largely crystalline hafnia", "design": {"dopant": "Nb", "codopant": "Ca", "share": 75}, "added_cations_1e14_per_cm2": {"Ca": 5.44, "Nb": 1.81}, "method": "Learned potentials made this structure. NEP89 quenched the two films, and PET-MAD relaxed them, and then, with every mass set to 25 u, melted the middle of the stack at 5000 K, held it at 3200 K for 4.5 ps, cooled it to 1400 K in 9 ps and then to 100 K, and relaxed it. r²SCAN at 500 eV (PAW, Γ point, dipole correction) then relaxed it for up to 12 steps, towards 0.12 eV/Å. Atoms tagged 0 stayed where the potentials put them, and those tagged 2 moved as one body. The undoped stacks' and crystalline oxides' values were calculated beforehand in the DFT code, with the same PAW files. A threshold shift is the vacuum step of a blank, which is the same stack with a layer of HfO₂, less this stack's.", "check_against_measurements": "This method missed its check: for six elements, differences between mean shifts were 0.32 V off, where 0.25 was allowed and predicting no change gives 0.44. That supports a large change's direction, and not its size. The other quantities are unchecked. No measured shift was compared for Ca. No measured shift was compared for Nb.", "limits": "There is no silicon channel, gate metal or fixed charge, and the layer was put at the interface by hand. The potentials have no explicit long-range electrostatics. PET-MAD's energies favour large dipoles more than r²SCAN's do, so it probably exaggerates differences between layers. The slab's free faces can set its gap. The melt's height is fixed by an assumed volume for each oxide, which the added thickness mostly repeats.", "note": "This is one small glass. Its step scatters from glass to glass by 0.6 to 1.2 V, depending on the layer, so only the mean of many is a prediction. A state's shares are as the DFT code divides it among the atoms, and another division would give other shares.", "zero_of_the_shifts": "The blank only adds HfO₂ to HfO₂, which should shift nothing, yet its vacuum step lies 0.26 ± 0.05 V from that of the stack with no layer, for an unknown cause. So the zero of these shifts is unsure by about that much, and those from the blank were mostly more negative than the measured ones.", "threshold_shift_of_all_cells_V": {"mean": -0.777, "standard_error": 0.077, "cells": 128, "mean_from_the_stack_with_no_layer": -0.513}, "r2SCAN": {"vacuum_step_hafnia_less_silica_eV": -0.763, "slab_gap_eV": 4.397, "highest_filled_state_shares": {"O": 0.95, "Si": 0.0, "Hf": 0.05, "Ca": 0.0, "Nb": 0.0}, "lowest_empty_state_shares": {"O": 0.35, "Si": 0.01, "Hf": 0.02, "Ca": 0.07, "Nb": 0.55}, "threshold_shift_V": -0.188, "largest_force_left_eV_per_angstrom": 0.279, "dopants": {"Ca": {"effective_coordination_number": 4.85, "oxygen_bond_angstrom": 2.35, "share_of_its_oxygens_on_Si": 0.33, "share_of_its_oxygens_on_Hf": 0.57}, "Nb": {"effective_coordination_number": 3.98, "oxygen_bond_angstrom": 1.887, "share_of_its_oxygens_on_Si": 0.22, "share_of_its_oxygens_on_Hf": 0.44}}, "Si_O_Si_bridges": 44, "oxygens_on_one_Si": 8, "O_O_bonds": 0}, "structure_from_the_learned_potentials": {"cell_angstrom": [10.5, 10.5, 29.0], "elements": "O O O O Si O O Si O O O Si O O Si O O Si O O O O O O O O O O Si O Si O Si O O Si O Si O O O O Si O Si O O Si O O Si Si Si O O Si O O O O O Si Si O Si Si O Si Si Si O O O O O O O O O O Hf Hf Hf Hf Hf O Hf O O Hf Hf O O O O O O O O Hf O O O Hf Hf O Hf O O Hf Hf O Hf O O Hf O O O O O O Hf O O Hf Hf Hf O O Hf Hf Hf O Hf O O O O O O O O O Ca O Nb Ca O O O Nb O Ca O Ca O O O O Ca O Ca", "tags": "0100001010110000100011001011011001110111011010101010100011111110001101102121212122212111221212222211221212211112222121111221121121112222111112211111111111111111111", "positions_angstrom": [[1.927, 1.31, 7.714], [8.443, 7.841, 14.06], [3.949, 4.829, 5.942], [0.362, 1.265, 5.593], [1.901, 1.433, 6.081], [4.692, 8.739, 5.458], [0.723, 6.541, 11.78], [2.369, 4.428, 6.072], [0.817, 2.587, 9.766], [0.579, 6.617, 7.516], [8.39, 9.607, 9.851], [7.957, 6.361, 13.628], [9.398, 4.539, 7.293], [5.057, 4.369, 8.143], [8.849, 8.543, 6.138], [2.846, 0.21, 5.566], [6.134, 0.118, 14.333], [0.757, 1.27, 8.83], [10.086, 7.746, 5.417], [2.122, 8.178, 5.937], [1.631, 8.136, 13.885], [9.908, 9.186, 11.965], [7.41, 8.107, 5.505], [7.438, 3.297, 8.519], [7.097, 4.541, 10.471], [5.612, 6.641, 6.752], [4.666, 8.147, 9.779], [0.916, 2.244, 12.404], [5.364, 5.053, 6.712], [2.615, 6.418, 9.943], [2.755, 8.478, 12.775], [6.166, 9.104, 7.576], [8.04, 3.655, 7.042], [3.026, 1.689, 10.672], [0.217, 5.141, 9.643], [8.753, 8.134, 9.298], [9.86, 1.13, 8.025], [4.708, 0.397, 13.634], [5.373, 2.63, 10.131], [0.412, 0.117, 9.971], [2.357, 2.89, 5.519], [7.624, 7.061, 9.817], [0.452, 8.101, 11.311], [6.804, 4.389, 6.231], [1.768, 2.626, 11.138], [1.598, 4.3, 7.528], [4.999, 0.896, 12.105], [5.981, 8.136, 6.269], [5.175, 5.907, 10.57], [1.528, 5.65, 5.318], [4.598, 1.287, 10.59], [9.491, 1.085, 6.438], [6.128, 3.767, 9.32], [8.904, 10.156, 5.986], [3.611, 9.394, 7.764], [0.962, 7.053, 5.999], [2.598, 6.501, 15.846], [8.758, 0.962, 11.629], [10.254, 7.834, 9.862], [2.136, 4.237, 11.249], [3.717, 7.273, 12.211], [6.774, 6.085, 10.809], [3.974, 6.968, 10.626], [8.875, 8.168, 7.712], [4.966, 9.235, 8.655], [0.256, 5.11, 8.031], [7.329, 5.872, 15.083], [1.429, 5.557, 10.666], [3.306, 9.262, 6.165], [9.505, 10.35, 10.8], [5.035, 0.134, 9.525], [8.444, 2.309, 6.218], [2.727, 6.584, 23.62], [1.049, 7.967, 17.863], [2.723, 1.335, 23.623], [2.534, 9.262, 16.195], [6.225, 9.025, 23.679], [9.98, 2.647, 19.374], [4.472, 1.375, 21.669], [6.99, 6.54, 12.333], [9.726, 5.213, 22.149], [4.475, 2.628, 23.253], [0.976, 7.877, 23.251], [9.526, 4.294, 18.288], [7.974, 7.878, 23.25], [6.664, 3.383, 15.803], [1.023, 6.667, 19.56], [7.525, 0.508, 17.795], [7.974, 1.377, 21.668], [0.975, 2.627, 23.252], [1.142, 1.573, 19.407], [2.726, 9.025, 23.682], [9.61, 5.446, 20.028], [0.977, 4.099, 21.863], [0.971, 1.376, 21.667], [2.726, 3.776, 23.68], [9.724, 6.582, 23.621], [7.972, 6.627, 21.666], [9.677, 0.185, 19.87], [2.788, 9.292, 18.257], [6.223, 6.584, 23.621], [9.725, 3.773, 23.674], [2.786, 0.157, 19.932], [2.728, 10.463, 22.154], [9.961, 9.322, 18.28], [6.225, 1.335, 23.623], [6.225, 5.214, 22.15], [10.193, 6.575, 15.819], [2.768, 5.416, 20.068], [7.964, 6.906, 19.614], [4.39, 1.459, 19.539], [7.975, 9.35, 21.863], [6.225, 10.464, 22.153], [9.726, 9.022, 23.674], [6.226, 3.775, 23.678], [8.062, 1.505, 19.454], [4.473, 6.625, 21.664], [0.98, 5.09, 18.243], [8.116, 8.419, 18.172], [2.754, 2.738, 19.973], [6.212, 8.095, 19.733], [4.475, 4.098, 21.863], [4.475, 7.876, 23.251], [8.574, 2.28, 14.054], [1.069, 0.092, 17.995], [7.976, 2.628, 23.251], [6.237, 9.362, 18.14], [8.332, 7.531, 16.187], [4.475, 9.348, 21.864], [4.227, 5.528, 17.975], [2.857, 4.088, 18.436], [4.5, 6.784, 19.528], [9.727, 10.463, 22.151], [0.979, 9.35, 21.864], [2.726, 5.213, 22.151], [7.975, 4.1, 21.862], [6.212, 0.521, 19.994], [9.524, 3.715, 16.339], [4.656, 2.876, 18.169], [7.715, 3.281, 18.713], [1.804, 2.519, 17.622], [9.726, 1.331, 23.624], [0.974, 6.624, 21.666], [9.887, 7.918, 19.775], [1.973, 1.037, 15.869], [8.183, 5.916, 17.788], [8.262, 3.797, 15.01], [4.416, 7.949, 15.615], [4.489, 0.171, 17.909], [6.493, 8.498, 16.298], [3.834, 9.473, 13.466], [1.23, 7.618, 15.749], [6.255, 5.576, 19.96], [5.644, 1.477, 16.22], [1.907, 8.86, 11.432], [6.195, 4.544, 17.743], [3.868, 1.314, 14.674], [2.704, 7.908, 19.756], [4.462, 8.159, 17.921], [9.685, 9.118, 16.252], [8.282, 10.341, 13.677], [8.803, 4.966, 13.351], [9.358, 3.038, 11.991]]}, "structure_after_r2SCAN": {"cell_angstrom": [10.5, 10.5, 29.0], "elements": "O O O O Si O O Si O O O Si O O Si O O Si O O O O O O O O O O Si O Si O Si O O Si O Si O O O O Si O Si O O Si O O Si Si Si O O Si O O O O O Si Si O Si Si O Si Si Si O O O O O O O O O O Hf Hf Hf Hf Hf O Hf O O Hf Hf O O O O O O O O Hf O O O Hf Hf O Hf O O Hf Hf O Hf O O Hf O O O O O O Hf O O Hf Hf Hf O O Hf Hf Hf O Hf O O O O O O O O O Ca O Nb Ca O O O Nb O Ca O Ca O O O O Ca O Ca", "tags": "0100001010110000100011001011011001110111011010101010100011111110001101102121212122212111221212222211221212211112222121111221121121112222111112211111111111111111111", "positions_angstrom": [[1.927, 1.31, 7.714], [9.12, 7.598, 13.893], [3.949, 4.829, 5.942], [0.362, 1.265, 5.593], [1.901, 1.433, 6.081], [4.692, 8.739, 5.458], [0.835, 6.519, 11.763], [2.369, 4.428, 6.072], [0.878, 2.539, 9.82], [0.579, 6.617, 7.516], [8.405, 9.516, 9.875], [8.464, 6.148, 13.624], [9.398, 4.539, 7.293], [5.057, 4.369, 8.143], [8.849, 8.543, 6.138], [2.846, 0.21, 5.566], [6.181, -0.082, 14.22], [0.757, 1.27, 8.83], [10.086, 7.746, 5.417], [2.122, 8.178, 5.937], [1.875, 8.431, 13.789], [10.023, 9.142, 11.923], [7.41, 8.107, 5.505], [7.438, 3.297, 8.519], [7.13, 4.438, 10.514], [5.612, 6.641, 6.752], [4.736, 8.021, 9.645], [1.014, 2.088, 12.428], [5.364, 5.053, 6.712], [2.766, 6.281, 9.988], [2.889, 8.662, 12.576], [6.166, 9.104, 7.576], [8.04, 3.655, 7.042], [3.12, 1.597, 10.758], [0.295, 5.103, 9.646], [8.792, 8.064, 9.301], [9.86, 1.13, 8.025], [4.896, 0.53, 13.437], [5.301, 2.638, 9.961], [0.415, 0.084, 9.924], [2.357, 2.89, 5.519], [7.735, 6.943, 9.872], [0.544, 8.054, 11.248], [6.804, 4.389, 6.231], [1.863, 2.535, 11.189], [1.598, 4.3, 7.528], [5.387, 1.159, 12.022], [5.981, 8.136, 6.269], [5.321, 5.912, 10.754], [1.528, 5.65, 5.318], [4.703, 1.301, 10.58], [9.491, 1.085, 6.438], [6.139, 3.786, 9.309], [8.904, 10.156, 5.986], [3.611, 9.394, 7.764], [0.962, 7.053, 5.999], [3.635, 6.846, 15.358], [8.773, 0.859, 11.627], [10.305, 7.774, 9.824], [2.161, 4.155, 11.312], [3.876, 7.428, 12.167], [6.929, 5.987, 10.928], [4.096, 6.939, 10.638], [8.875, 8.168, 7.712], [4.966, 9.235, 8.655], [0.256, 5.11, 8.031], [8.081, 5.759, 15.178], [1.52, 5.487, 10.684], [3.306, 9.262, 6.165], [9.537, 10.275, 10.784], [5.06, 0.068, 9.588], [8.444, 2.309, 6.218], [3.832, 6.698, 23.436], [2.094, 8.07, 17.674], [3.828, 1.449, 23.438], [3.488, 9.467, 15.974], [7.33, 9.138, 23.494], [11.078, 2.772, 19.222], [5.577, 1.488, 21.484], [7.325, 6.338, 12.454], [10.83, 5.327, 21.964], [5.58, 2.742, 23.068], [2.081, 7.99, 23.066], [10.614, 4.349, 18.035], [9.079, 7.991, 23.066], [7.42, 3.221, 15.775], [2.061, 6.794, 19.355], [9.14, 0.3, 17.848], [9.079, 1.491, 21.483], [2.08, 2.74, 23.067], [2.203, 1.635, 19.258], [3.831, 9.139, 23.498], [10.7, 5.53, 19.82], [2.082, 4.212, 21.678], [2.076, 1.49, 21.482], [3.83, 3.89, 23.496], [10.829, 6.695, 23.436], [9.077, 6.741, 21.481], [10.873, 0.313, 19.82], [3.817, 9.406, 18.008], [7.328, 6.698, 23.436], [10.83, 3.886, 23.489], [3.878, 0.251, 19.707], [3.832, 10.577, 21.969], [10.833, 9.489, 18.117], [7.33, 1.449, 23.438], [7.33, 5.327, 21.965], [11.176, 6.552, 15.701], [3.818, 5.534, 19.884], [9.02, 6.91, 19.424], [5.466, 1.558, 19.358], [9.08, 9.464, 21.678], [7.33, 10.578, 21.968], [10.831, 9.135, 23.489], [7.331, 3.889, 23.493], [9.237, 1.621, 19.364], [5.578, 6.739, 21.479], [2.036, 5.209, 18.018], [9.113, 8.296, 17.919], [3.815, 2.832, 19.809], [7.267, 8.2, 19.51], [5.58, 4.212, 21.679], [5.58, 7.989, 23.066], [9.102, 1.995, 14.045], [2.022, 0.168, 17.828], [9.08, 2.742, 23.067], [7.36, 9.482, 17.937], [9.369, 7.469, 16.005], [5.58, 9.462, 21.679], [5.249, 5.626, 17.793], [3.877, 4.182, 18.287], [5.55, 6.914, 19.305], [10.832, 10.577, 21.966], [2.084, 9.463, 21.68], [3.83, 5.327, 21.966], [9.08, 4.214, 21.677], [7.326, 0.648, 19.733], [10.411, 3.57, 16.144], [5.643, 2.98, 17.982], [8.792, 3.312, 18.518], [2.834, 2.588, 17.445], [10.83, 1.445, 23.439], [2.079, 6.738, 21.482], [10.903, 8.047, 19.574], [2.325, 1.113, 15.681], [9.244, 5.878, 17.612], [8.995, 3.556, 14.934], [5.455, 8.345, 15.315], [5.603, 0.286, 17.716], [7.664, 8.866, 15.989], [3.866, 9.86, 12.95], [2.122, 7.752, 15.618], [7.321, 5.66, 19.772], [5.8, 1.742, 15.963], [1.986, 8.816, 11.226], [7.228, 4.599, 17.589], [4.159, 1.556, 14.441], [3.778, 8.022, 19.514], [5.55, 8.291, 17.654], [10.72, 9.1, 16.058], [8.513, 10.163, 13.775], [9.216, 4.721, 13.242], [9.496, 2.871, 11.826]]}, "run_times": ["melt and quench of 2 cells with the learned potential PET-MAD, 64 runs (163 atoms): 3,437 to 7,328 s each on 4 vCPUs (AMD EPYC).", "r²SCAN relaxation, 128 runs (163 atoms): 124 to 927 s each on 16 vCPUs (AMD EPYC, Intel Xeon).", "HSE06 single point, 4 runs (163 atoms): 582 to 1,084 s each on 16 vCPUs (AMD EPYC, Intel Xeon)."]}